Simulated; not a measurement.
{"formula": "Cs3K2VF9", "space_group": "C2/m", "property": "magnetic ground state among collinear orders", "method": {"name": "r²SCAN+U (U = 1 eV on V)", "program": "dft", "known_error": "On oxides and halides with a U in our tests, it told rightly whether a magnet has a net moment or is an antiferromagnet in 158 of 184, missed measured ordered moments by 0.3 μB on average, and gave an order to 10 of 11 that really have none. Its competing phases and elements may have used any of our builds. Put on one zero, their energies agreed within 0.13 meV per atom in nine of ten, but about one magnetic run in fifty ended in another state."}, "notes": ["The moments are spins alone, and a site's is that within a sphere whose radius is about 0.4 of its atom's shortest bond.", "In our tests on five chlorides and bromides, the gap in r²SCAN with a U was up to 1.5 eV too narrow. We have tested no fluoride, whose gap may be several eV too narrow.", "A U can give moments to a compound with one d electron that really has none, as it does the metal SrVO₃, and VO₂, whose ions really pair.", "With a U, an order of the d orbitals can distort a crystal far more than it really does."], "caution": "Some of these results are doubtful; see the notes after them.", "structure": {"cell": {"a": 11.475, "b": 6.628, "c": 7.993, "beta": 90.34}, "sites": [["Cs", "2a", 0, 0, 0], ["Cs", "4i", 0.3326, 0, 0.7299], ["K", "4i", 0.3333, 0, 0.1986], ["V", "2c", 0, 0, 0.5], ["F", "2b", 0, 0.5, 0], ["F", "4e", 0.25, 0.25, 0], ["F", "4i", 0.1342, 0, 0.3685], ["F", "8j", 0.0638, 0.1996, 0.6323]], "relaxed_in": "r²SCAN+U (U = 1 eV on V)", "starting_structure": "a calculated one from the Alexandria database"}, "values": {"magnetic_order": "ferromagnetic", "kind_of_order_is_decided_in_this_method": false, "net_moment_μB_per_formula_unit": 1.0, "magnetisation_T": 0.038, "site_moments_μB": {"V": 0.79}}, "ground_state": {"method": "r²SCAN+U", "program": "dft", "energy_above_hull_meV_per_atom": 22}, "notes_on_the_results": {"notes": ["The lowest orders that were compared lie within 1 meV per magnetic atom of each other, so in this method the crystal would order only below about 10 K, if at all, unless other pairs of spins couple more strongly.", "The crystal's structure is within 0.1 Å of space group P-3m1.", "The crystal's relaxation began in space group P-3m1 with 15 atoms in the primitive cell, and didn't keep that symmetry.", "The magnetic order is undecided, since the lowest states are too close to rank with confidence. One of them has opposed spins and no net moment, and the values are for another.", "This is the lowest state found from seven collinear starts. With the full k-points, and relaxed only where that promised a gain, the best other state, in which the share of V–V pairs that are opposed is none at 6.63 Å and all at 7.99 Å, lies within 0.1 meV per V of it.", "The electrons with a U may settle in several states, and this is the lowest that a search found in this cell. The orbitals with a U have less symmetry than the starting structure, and the atoms were free to follow."]}}